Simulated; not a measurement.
{"material": "CoAl(110) on Al-ended Ta₂AlC(0001) (211 MAX structure)", "family": "metal films on conducting carbides and nitrides", "design": {"metal": "CoAl(110)", "substrate": "Ta2AlC(0001):Al"}, "interface": "CoAl(110) on Al-ended Ta₂AlC(0001) (211 MAX structure)", "metal_structure": "caesium chloride", "model": "A clean film on a clean face, at 0 K. It is strained to a common cell with at least six of its atoms to a layer, and never to a smaller one or a multiple of that, even where the two lattices match, so it usually meets the face at many different sites. The work of adhesion is the work to part them, or twice the metal's surface energy if that is less. The contact angle follows from it by the Young–Dupré equation.", "method": "r²SCAN+rVV10 with PAW at 450 eV, in the DFT code. The learned potential PET-MAD searched for the face's reconstruction and the film's placing, and DFT relaxed the lowest that it found, with the ceramic's lower half held and the film's outer layers rigid. There is no dipole correction. Each material's crystal and surface energy, and an insulator's band edges, were calculated once beforehand, and aren't among this design's timed runs.", "check_against_measurements": {"summary": "The work of adhesion was compared with published wetting, mostly read at second hand (Samsonov 1980, Xiao 1996, Nicholas 1998, Frage 2002, and others). Nearly all is of liquid drops, whose works were divided by 0.78, the median ratio of the liquids' measured tensions to the calculated surface energies. Only six pairs on these crystals were scored, too few for a verdict. Changes between Ag, Cu, Co and Ni on TiN were 0.89 J/m² off, against 1.68 for predicting none. The one change of substrate was 2.7 J/m² off, against a single doubtful angle for Co on ZrN, so the least change is supported only for a change of metal. On TiN and TiC, Ag, Cu, Co and Sn came out 0.5 to 1.2 J/m² too high. Pairs that reacted in the laboratory or were disputed were left out, though some are allowed here, such as Co on TiC. The angle was not scored, and the height is unchecked. Those six are all on the rock salt structure. Two that were found later, Cu on Mo₂C and Ag on Ti₂SnC, were missed by 0.1 and 0.2 J/m². The second was calculated to wet fully, so its value is just twice silver's surface energy. The other structures are unchecked, as are films of Sb, Bi and compounds.", "properties": {"work of adhesion": {"bar": "missed, with an error in a change of 1.30 J/m² where at most 0.45 was allowed, on 4 independent changes where 8 were needed", "least_change_taken_as_resolved": "1.5 J/m²"}}}, "warnings": ["This face's ending names its highest atoms, or an ionic crystal's highest cation, which needn't make up its whole outer plane.", "The film is perfectly ordered, and none of its elements is let gather at a face. Its contact angle is only formal."], "work_of_adhesion_J_per_m2": 3.81, "work_to_part_J_per_m2": 3.81, "work_to_part_before_sides_relax_J_per_m2": 4.36, "work_to_part_by_PET_MAD_J_per_m2": 3.11, "given_back_as_sides_relax_J_per_m2": {"film": 0.38, "ceramic": 0.18}, "contact_angle_degrees": 65, "metal_surface_energy_J_per_m2": 2.67, "ceramic_surface_energy_mean_of_both_faces_J_per_m2": 2.78, "first_layer_above_highest_ceramic_atom_angstrom": 2.09, "first_layer_to_nearest_ceramic_atom": {"Al–Al": {"least_angstrom": 2.57, "mean_angstrom": 2.65, "film_atoms": 6, "film_atoms_near_the_least": 6, "near_means_within_angstrom": 0.35}, "Al–Ta": {"least_angstrom": 4.51, "mean_angstrom": 4.64, "film_atoms": 6, "film_atoms_near_the_least": 6, "near_means_within_angstrom": 0.35}, "Al–C": {"least_angstrom": 5.68, "mean_angstrom": 5.82, "film_atoms": 6, "film_atoms_near_the_least": 6, "near_means_within_angstrom": 0.35}, "Co–Al": {"least_angstrom": 2.37, "mean_angstrom": 2.44, "film_atoms": 6, "film_atoms_near_the_least": 6, "near_means_within_angstrom": 0.35}, "Co–Ta": {"least_angstrom": 4.3, "mean_angstrom": 4.46, "film_atoms": 6, "film_atoms_near_the_least": 6, "near_means_within_angstrom": 0.35}, "Co–C": {"least_angstrom": 5.7, "mean_angstrom": 5.73, "film_atoms": 6, "film_atoms_near_the_least": 6, "near_means_within_angstrom": 0.35}}, "in_the_top_angstrom_of_a_cell_of_the_bare_face": "1 Al", "area_angstrom2": 65.2, "film_principal_strains": [0.0268, -0.0569], "angle_as_laid_between_film_shortest_in_plane_bond_and_face_shortest_repeat_degrees": 27.0, "k_mesh": [5, 2, 1], "crystals": ["Ta₂AlC is indexed in P63/mmc, with a = 3.069 Å, c = 13.909 Å, as DFT relaxed it. It started from the Materials Project's entry mp-1025441, which PET-MAD relaxed first.", "CoAl is indexed in Pm-3m, with a = 2.818 Å, as DFT relaxed it. It started from the Materials Project's entry mp-284, which PET-MAD relaxed first."], "structure_relaxed_by_PET_MAD": {"cell_angstrom": [[4.603, 2.658, 0.0], [-6.137, 10.63, 0.0], [0.0, 0.0, 30.946]], "elements": ["Al", "Al", "Al", "Al", "Al", "Al", "Al", "Al", "Ta", "Ta", "Ta", "Ta", "Ta", "Ta", "Ta", "Ta", "C", "C", "C", "C", "C", "C", "C", "C", "Ta", "Ta", "Ta", "Ta", "Ta", "Ta", "Ta", "Ta", "Al", "Al", "Al", "Al", "Al", "Al", "Al", "Al", "Ta", "Ta", "Ta", "Ta", "Ta", "Ta", "Ta", "Ta", "C", "C", "C", "C", "C", "C", "C", "C", "Ta", "Ta", "Ta", "Ta", "Ta", "Ta", "Ta", "Ta", "Al", "Al", "Al", "Al", "Al", "Al", "Co", "Co", "Co", "Co", "Co", "Co", "Al", "Al", "Al", "Al", "Al", "Al", "Co", "Co", "Co", "Co", "Co", "Co", "Al", "Al", "Al", "Al", "Al", "Al", "Co", "Co", "Co", "Co", "Co", "Co", "Al", "Al", "Al", "Al", "Al", "Al", "Co", "Co", "Co", "Co", "Co", "Co"], "positions_angstrom": [[0.441, 8.651, 17.303], [-3.445, 8.725, 17.159], [1.552, 5.932, 17.143], [-1.496, 6.764, 17.266], [2.888, 3.633, 17.136], [0.083, 3.542, 17.26], [-1.551, 11.859, 17.275], [1.841, 0.703, 17.206], [-3.064, 7.094, 14.96], [-1.529, 9.735, 15.071], [-1.523, 4.442, 15.024], [0.029, 7.082, 14.98], [0.017, 1.767, 15.008], [1.527, 4.414, 14.908], [-4.609, 9.741, 14.937], [3.078, 1.781, 14.966], [-0.009, 10.617, 13.727], [-3.044, 10.624, 13.736], [1.55, 7.971, 13.722], [-1.519, 7.984, 13.739], [3.088, 5.327, 13.731], [-0.008, 5.316, 13.708], [4.603, 2.664, 13.706], [1.534, 2.641, 13.698], [-0.002, 8.859, 12.468], [-3.06, 8.859, 12.474], [1.542, 6.207, 12.46], [-1.532, 6.21, 12.464], [3.075, 3.549, 12.452], [-0.005, 3.542, 12.45], [-1.533, 11.505, 12.462], [1.544, 0.879, 12.453], [-3.069, 7.087, 10.207], [-1.534, 9.744, 10.207], [-1.534, 4.429, 10.207], [-0.0, 7.087, 10.207], [-0.0, 1.772, 10.207], [1.534, 4.429, 10.207], [-4.603, 9.744, 10.207], [3.069, 1.772, 10.207], [0.002, 8.859, 7.965], [-3.067, 8.859, 7.965], [1.536, 6.201, 7.965], [-1.532, 6.201, 7.965], [3.07, 3.544, 7.965], [0.002, 3.544, 7.965], [-1.532, 11.516, 7.965], [-4.601, 11.516, 7.965], [-4.601, 7.973, 6.7], [-3.067, 10.631, 6.7], [-3.067, 5.316, 6.7], [-1.532, 7.973, 6.7], [-1.532, 2.658, 6.7], [0.002, 5.316, 6.7], [-6.135, 10.631, 6.7], [1.536, 2.658, 6.7], [-3.066, 7.088, 5.5], [-1.532, 9.745, 5.5], [-1.532, 4.43, 5.5], [0.003, 7.088, 5.5], [0.003, 1.773, 5.5], [1.537, 4.43, 5.5], [-4.6, 9.745, 5.5], [-3.066, 12.403, 5.5], [-2.12, 18.75, 19.427], [-0.119, 15.29, 19.451], [-4.138, 22.345, 19.534], [-4.447, 17.523, 19.505], [-2.34, 13.871, 19.499], [-6.508, 20.991, 19.405], [-4.328, 19.946, 19.297], [-2.317, 16.327, 19.386], [-0.176, 12.752, 19.235], [-2.017, 21.198, 19.378], [0.046, 17.691, 19.173], [2.042, 14.13, 19.377], [-3.172, 20.548, 21.422], [-1.121, 17.013, 21.388], [0.911, 13.461, 21.415], [-5.468, 19.23, 21.413], [-3.443, 15.67, 21.412], [-1.372, 12.134, 21.399], [-3.288, 18.114, 21.465], [-1.253, 14.583, 21.467], [-5.348, 21.655, 21.463], [-1.003, 19.448, 21.461], [1.05, 15.893, 21.461], [-3.029, 22.997, 21.476], [-2.145, 18.779, 23.453], [-0.099, 15.235, 23.453], [-4.191, 22.322, 23.453], [-4.446, 17.45, 23.453], [-2.401, 13.906, 23.453], [-6.492, 20.993, 23.453], [-4.319, 19.886, 23.453], [-2.273, 16.343, 23.453], [-0.227, 12.799, 23.453], [-2.017, 21.215, 23.453], [0.029, 17.671, 23.453], [2.074, 14.128, 23.453], [-3.168, 20.55, 25.446], [-1.122, 17.007, 25.446], [0.924, 13.464, 25.446], [-5.469, 19.222, 25.446], [-3.424, 15.678, 25.446], [-1.378, 12.135, 25.446], [-3.296, 18.114, 25.446], [-1.25, 14.571, 25.446], [-5.342, 21.658, 25.446], [-0.994, 19.443, 25.446], [1.052, 15.9, 25.446], [-3.04, 22.986, 25.446]]}, "structure_relaxed_by_DFT": {"cell_angstrom": [[4.603, 2.658, 0.0], [-6.137, 10.63, 0.0], [0.0, 0.0, 30.946]], "elements": ["Al", "Al", "Al", "Al", "Al", "Al", "Al", "Al", "Ta", "Ta", "Ta", "Ta", "Ta", "Ta", "Ta", "Ta", "C", "C", "C", "C", "C", "C", "C", "C", "Ta", "Ta", "Ta", "Ta", "Ta", "Ta", "Ta", "Ta", "Al", "Al", "Al", "Al", "Al", "Al", "Al", "Al", "Ta", "Ta", "Ta", "Ta", "Ta", "Ta", "Ta", "Ta", "C", "C", "C", "C", "C", "C", "C", "C", "Ta", "Ta", "Ta", "Ta", "Ta", "Ta", "Ta", "Ta", "Al", "Al", "Al", "Al", "Al", "Al", "Co", "Co", "Co", "Co", "Co", "Co", "Al", "Al", "Al", "Al", "Al", "Al", "Co", "Co", "Co", "Co", "Co", "Co", "Al", "Al", "Al", "Al", "Al", "Al", "Co", "Co", "Co", "Co", "Co", "Co", "Al", "Al", "Al", "Al", "Al", "Al", "Co", "Co", "Co", "Co", "Co", "Co"], "positions_angstrom": [[0.526, 8.591, 17.264], [-3.573, 8.631, 17.117], [1.409, 5.931, 17.096], [-1.5, 6.845, 17.234], [2.951, 3.798, 17.104], [0.12, 3.477, 17.219], [-1.554, 12.038, 17.251], [1.99, 0.663, 17.184], [-3.066, 7.092, 14.911], [-1.538, 9.747, 15.034], [-1.544, 4.443, 14.992], [0.011, 7.092, 14.931], [0.016, 1.764, 14.955], [1.519, 4.422, 14.864], [-4.61, 9.754, 14.888], [3.074, 1.796, 14.928], [-0.018, 10.623, 13.699], [-3.044, 10.633, 13.706], [1.542, 7.975, 13.688], [-1.528, 7.999, 13.707], [3.084, 5.334, 13.707], [-0.019, 5.319, 13.684], [4.602, 2.667, 13.668], [1.531, 2.651, 13.668], [-0.004, 8.865, 12.438], [-3.063, 8.863, 12.437], [1.539, 6.212, 12.43], [-1.532, 6.21, 12.435], [3.077, 3.553, 12.421], [-0.006, 3.548, 12.424], [-1.533, 11.511, 12.431], [1.544, 0.889, 12.424], [-3.069, 7.087, 10.207], [-1.534, 9.744, 10.207], [-1.534, 4.429, 10.207], [0.0, 7.087, 10.207], [0.0, 1.772, 10.207], [1.534, 4.429, 10.207], [-4.603, 9.744, 10.207], [3.069, 1.772, 10.207], [0.002, 8.859, 7.965], [-3.067, 8.859, 7.965], [1.536, 6.201, 7.965], [-1.532, 6.201, 7.965], [3.07, 3.544, 7.965], [0.002, 3.544, 7.965], [-1.532, 11.516, 7.965], [-4.601, 11.516, 7.965], [-4.601, 7.973, 6.7], [-3.067, 10.631, 6.7], [-3.067, 5.316, 6.7], [-1.532, 7.973, 6.7], [-1.532, 2.658, 6.7], [0.002, 5.316, 6.7], [-6.135, 10.631, 6.7], [1.536, 2.658, 6.7], [-3.066, 7.088, 5.5], [-1.532, 9.745, 5.5], [-1.532, 4.43, 5.5], [0.003, 7.088, 5.5], [0.003, 1.773, 5.5], [1.537, 4.43, 5.5], [-4.6, 9.745, 5.5], [-3.066, 12.403, 5.5], [-2.143, 18.721, 19.374], [-0.141, 15.26, 19.414], [-4.148, 22.321, 19.473], [-4.45, 17.494, 19.474], [-2.365, 13.844, 19.473], [-6.534, 20.964, 19.36], [-4.342, 19.926, 19.282], [-2.328, 16.29, 19.352], [-0.19, 12.733, 19.225], [-2.022, 21.165, 19.341], [0.032, 17.677, 19.167], [2.018, 14.114, 19.34], [-3.181, 20.534, 21.382], [-1.137, 16.993, 21.349], [0.905, 13.442, 21.378], [-5.48, 19.21, 21.376], [-3.448, 15.657, 21.377], [-1.386, 12.114, 21.364], [-3.299, 18.103, 21.418], [-1.26, 14.556, 21.42], [-5.361, 21.638, 21.396], [-1.014, 19.423, 21.403], [1.032, 15.879, 21.41], [-3.042, 22.978, 21.423], [-2.159, 18.766, 23.413], [-0.113, 15.222, 23.413], [-4.205, 22.309, 23.413], [-4.46, 17.437, 23.413], [-2.415, 13.894, 23.413], [-6.506, 20.98, 23.413], [-4.333, 19.873, 23.413], [-2.287, 16.33, 23.413], [-0.241, 12.786, 23.413], [-2.031, 21.202, 23.413], [0.015, 17.659, 23.413], [2.06, 14.115, 23.413], [-3.182, 20.538, 25.405], [-1.136, 16.994, 25.405], [0.91, 13.451, 25.405], [-5.483, 19.209, 25.405], [-3.438, 15.665, 25.405], [-1.392, 12.122, 25.405], [-3.31, 18.102, 25.405], [-1.264, 14.558, 25.405], [-5.356, 21.645, 25.405], [-1.008, 19.43, 25.405], [1.038, 15.887, 25.405], [-3.054, 22.974, 25.405]]}, "run_times": ["search of a film's placings with PET-MAD (112 atoms): 52 s on 16 vCPUs (AMD EPYC).", "r²SCAN+rVV10 relaxation of a slab, 5 runs (48 to 112 atoms): 44 to 363 s each on 16 vCPUs (AMD EPYC, Intel Xeon)."]}